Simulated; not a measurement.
{"formula": "C14H14MnN10", "space_group": "P-1", "property": "magnetocrystalline anisotropy and orbital moments", "method": {"name": "r²SCAN with spin–orbit coupling, in the projected form, by second variation", "program": "dft", "known_error": "On insulators with first-row d³ or high-spin d⁵ ions in our tests, it missed the measured anisotropy by up to 0.35 meV per magnetic atom. On eight of those in the DFT code, second variation missed by up to 0.13 meV, which was half of that crystal's measured value, and gave the wrong sign for one with a tiny anisotropy. r²SCAN has no unique form for spins that can tilt. On 60 random magnets with small cells, in the DFT code but with older PAW data and coarser k-meshes, the spin–orbit part in its multicollinear form, which we trust less, differed from the projected form's by a median of 21%, and had the other sign for 6. In the projected form, second variation came within 10% of self-consistent runs for 56 of the 58 of those that had both."}, "notes": ["The anisotropy is for 0 K, and includes the dipolar energy.", "An element's sites are numbered as they come in the structure.", "The remaining notes are on the crystal's structure and ground state.", "r²SCAN makes azides too stable beside N₂. So an azide can seem stable though the real one would release energy by giving off N₂.", "Without a U, the gap in r²SCAN+rVV10 of a compound with moments on an open d shell can be several times too narrow.", "r²SCAN+rVV10 can choose the wrong magnetic order, or give one to a crystal that really has none."], "structure": {"cell": {"a": 8.403, "b": 8.377, "c": 11.642, "alpha": 105.87, "beta": 103.66, "gamma": 94.04}, "sites": [["Mn", "2i", 0.1983, 0.018, 0.4879], ["C", "2i", 0.0126, 0.2161, 0.1613], ["C", "2i", 0.0385, 0.1253, 0.2471], ["C", "2i", 0.1223, 0.3628, 0.188], ["C", "2i", 0.1242, 0.8404, 0.9528], ["C", "2i", 0.144, 0.734, 0.0377], ["C", "2i", 0.2006, 0.6837, 0.5611], ["C", "2i", 0.2328, 0.5673, 0.6246], ["C", "2i", 0.2532, 0.4081, 0.2937], ["C", "2i", 0.2704, 0.3082, 0.3716], ["C", "2i", 0.3487, 0.6158, 0.739], ["C", "2i", 0.3834, 0.8911, 0.7181], ["C", "2i", 0.4227, 0.2718, 0.0117], ["C", "2i", 0.438, 0.165, 0.0965], ["C", "2i", 0.4301, 0.7802, 0.7867], ["N", "2i", 0.0432, 0.1376, 0.6027], ["N", "2i", 0.0822, 0.2433, 0.7016], ["N", "2i", 0.119, 0.3455, 0.7962], ["N", "2i", 0.1629, 0.1704, 0.3504], ["N", "2i", 0.2169, 0.9802, 0.9707], ["N", "2i", 0.2725, 0.8447, 0.608], ["N", "2i", 0.3103, 0.8522, 0.3607], ["N", "2i", 0.3422, 0.0276, 0.0787], ["N", "2i", 0.4124, 0.1956, 0.6047], ["N", "2i", 0.449, 0.8304, 0.3796], ["H", "2i", 0.0458, 0.9872, 0.769], ["H", "2i", 0.0317, 0.7213, 0.0687], ["H", "2i", 0.106, 0.4407, 0.127], ["H", "2i", 0.115, 0.6501, 0.4698], ["H", "2i", 0.1602, 0.6075, 0.9878], ["H", "2i", 0.1709, 0.4394, 0.5841], ["H", "2i", 0.2475, 0.7889, 0.1188], ["H", "2i", 0.3418, 0.5196, 0.316], ["H", "2i", 0.3299, 0.2108, 0.9252], ["H", "2i", 0.3716, 0.3381, 0.4549], ["H", "2i", 0.3858, 0.392, 0.0545], ["H", "2i", 0.376, 0.5247, 0.7886], ["H", "2i", 0.4383, 1.0216, 0.7547], ["H", "2i", 0.4579, 0.7002, 0.0058]], "relaxed_in": "r²SCAN+rVV10", "starting_structure": "a measured one from the Crystallography Open Database"}, "values": {"anisotropy_constant_MJ_per_m3": 0.0021, "anisotropy_energy_meV_per_magnetic_atom": 0.0049, "easy_axis": "[1 0.18 0.63]", "hard_axis": "[−0.06 1 0.22]", "direction_is_clear_of_the_known_error": false}, "ground_state": {"method": "r²SCAN+rVV10", "program": "dft", "energy_above_hull_meV_per_atom": 278, "magnetic_order": "antiferromagnetic"}, "notes_on_the_results": {"notes": ["In the calculated order, spins are parallel out to 3.41 Å, and opposed in all of the Mn–Mn pairs at 5.05 Å. The real crystal's pattern can be another.", "Spin–orbit coupling is added to the collinear state by second variation. In r²SCAN the spin moments within atomic spheres are Mn ±4.10, N3 ±0.04 μB. Without spin–orbit coupling, and on a rough k-mesh, the gap is about 1.2 eV.", "The easiest direction comes out as [1 0.18 0.63]. Spins along [1 0.28 −0.92] cost 0.0049 meV per magnetic atom more, and along [−0.06 1 0.22], the hardest, 0.0177. The barrier between the first two is K = 0.0021 MJ/m³. K is less than semilocal functionals usually miss by in an insulator, so which direction is easier isn't settled.", "In meV per magnetic atom, the energy along [1 0.28 −0.92] less that along [1 0.18 0.63] is made of +0.0156 from spin–orbit coupling in second variation and −0.0107 from the dipolar fields between the atoms (without a sample's shape). Half the change in each element's spin–orbit energy is Mn +0.0117, C −0.0002, N +0.0042, H +0.0000. That splits what two elements cause together equally between them, and would add up to the first part if second order were exact.", "Orbital moments projected on orthogonalised (Löwdin) atomic orbitals are all under 0.002 μB.", "The dipolar part is summed over the spin density of the run without spin–orbit coupling. It leaves out each atom's field on itself, taking an atom to be all the points that lie nearest to it.", "In its projected form, r²SCAN sees the spin density only along the direction that is being tested, so a tilt of the spins away from that direction has no exchange field.", "The finest k-mesh has 64 points, with a smearing of 0.05 eV. The directions are compared by their free energies at that smearing. The PAW data and the cutoff, of 561 eV, are the defaults of the DFT code.", "The remaining notes are on the crystal's structure and ground state.", "Its volume ends 6% smaller than in the measured structure from which it began. The calculation leaves out thermal and zero-point expansion."]}, "run_times": {"this_property": ["r²SCAN single point (156 atoms, 8 k-points, spin-polarised): 44 s on 16 vCPUs (Intel Xeon).", "NumPy and SciPy, dipolar sum over the spin density: 5.1 min on 16 vCPUs (Intel Xeon).", "r²SCAN single point with force-theorem magnetic anisotropy, continued from the converged state, 2 runs (156 atoms, 8 k-points, spin-polarised): 2.0 min and 15 min (64-point k-mesh for the non-self-consistent bands) on 16 vCPUs (Intel Xeon).", "Together these used 6.1 vCPU-hours."]}}